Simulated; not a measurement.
{"formula": "Ag2AlSbTe4", "space_group": "I-4", "property": "Pockels effect", "method": {"name": "r²SCAN perturbation theory for χ⁽²⁾, the Raman tensors and the Born charges, and r²SCAN+rVV10 finite displacements for the vibrations at Γ, in a clamped cell at 0 K and at low optical frequency", "program": "The DFT code, with our own scripts for combining those by Veithen, Gonze and Ghosez's formula", "known_error": "In our tests on three crystals whose gaps in r²SCAN are under 1.5 eV, CdSe's r was 0.9 times the measured one, GaAs's 1.4 times, and CuCl's had the wrong sign."}, "notes": ["r is in Voigt's notation, with x, y and z along a, b and c. Symmetry gives the entries that aren't listed, and all change sign in the inverted crystal.", "Each largest value is over all polarisations of the light and directions of the field. The field's sense, which isn't given, is the one that makes r positive, and its parts' signs follow that.", "A field E changes the refractive index n by −n³rE/2.", "The values leave out spin–orbit coupling.", "The remaining notes are on the crystal's structure and ground state.", "r²SCAN+rVV10 puts Cu's and Ag's filled d levels too high, so such a compound's gap is typically 0.6 to 1.1 eV too narrow, and can close.", "With spin–orbit coupling a gap in r²SCAN+rVV10 is usually too narrow, so it needn't be nearer the real one than the gap without."], "caution": "The crystal's structure or ground state is in some doubt; see the notes after the results.", "structure": {"cell": {"a": 6.465, "c": 12.782}, "sites": [["Ag", "2a", 0, 0, 0], ["Ag", "2c", 0, 0.5, 0.25], ["Al", "2b", 0, 0, 0.5], ["Sb", "2d", 0, 0.5, 0.75], ["Te", "8g", 0.2242, 0.2533, 0.3861]], "relaxed_in": "r²SCAN+rVV10", "starting_structure": "a calculated one from the Alexandria database"}, "values": {"largest_r_pm_per_V": 3.08, "largest_n3r_pm_per_V": 110, "largest_n3r_over_the_permittivity_along_the_field_pm_per_V": 7.09, "of_the_largest_r": {"light_polarised": "at θ = 90° from z and φ = −32° from x", "field": "along c", "electrons_part_pm_per_V": 3.86, "ions_part_pm_per_V": -0.78, "clamped_permittivity_along_the_field": 15.5, "vibrations_that_give_most": [{"frequency_cm-1": 136, "part_pm_per_V": -0.54, "kinetic_energy": "58% on Te and 34% on Ag"}, {"frequency_cm-1": 41, "part_pm_per_V": -0.28, "kinetic_energy": "43% on Te, 35% on Ag and 21% on Sb"}, {"frequency_cm-1": 128, "part_pm_per_V": -0.14, "kinetic_energy": "55% on Sb, 31% on Te and 15% on Ag"}]}, "r_pm_per_V": {"r63": 2.74, "r13": -1.4, "r51": -1.12, "r41": 0.41}, "electrons_parts_pm_per_V": {"r63": 3.56, "r13": -1.51, "r51": -1.47, "r41": 3.47}, "ions_parts_pm_per_V": {"r63": -0.82, "r13": 0.11, "r51": 0.36, "r41": -3.06}, "refractive_indices_for_light_polarised": {"across c": 3.29, "along c": 3.333}}, "ground_state": {"method": "r²SCAN+rVV10", "program": "dft", "energy_above_hull_meV_per_atom": 121, "magnetic_order": "none"}, "notes_on_the_results": {"notes": ["The electrons' response keeps r²SCAN's own gap, which is about 1.0 eV on its k-mesh, though a mesh can miss the band edges. The cell is clamped, as above its acoustic resonances, so the part that a piezoelectric strain adds is left out.", "The product n³r is largest for about the same light and field as r.", "The ratio of n³r to the clamped permittivity along the field is largest for about the same light and field as r.", "The remaining notes are on the crystal's structure and ground state.", "In a separate calculation of its elastic constants at 0 K, a strain lowered the structure's energy, so it came out mechanically unstable. These values are for it undistorted."]}, "run_times": {"this_property": ["r²SCAN DFPT Raman tensors and χ⁽²⁾ with their ground state (8 atoms, 4×4×4 k-mesh, 6×6×6 k-mesh for the density and further k-points of its own for the field's response): 9.1 min on 16 vCPUs (Intel Xeon).", "r²SCAN+rVV10 finite-difference Γ-point phonons with their ground state, 2 runs (8 atoms): 2.4 min (5×5×5 k-mesh) and 6.8 min (432 k-points) on 16 vCPUs (Intel Xeon).", "r²SCAN DFPT permittivity and Born charges with their ground state (8 atoms, 5×5×5 k-mesh, further k-points of its own for the field's response): 34 s on 16 vCPUs (AMD EPYC).", "Together these used 5.1 vCPU-hours."]}}